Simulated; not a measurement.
{"formula": "La5Y3O12", "space_group": "I2_12_12_1", "property": "relaxed structure and formation energy", "method": {"name": "r²SCAN", "program": "dft", "known_error": "On oxides and halides in our tests, it missed measured formation enthalpies by 0.07 eV per atom and volumes by 1% on average. Its competing phases and elements may have used any of our builds. Put on one zero, their energies agreed within 0.13 meV per atom in nine of ten, but about one magnetic run in fifty ended in another state."}, "notes": ["A learned potential took the relaxation's first steps, and DFT finished it. No distortion of lower symmetry was looked for, except any that an order of spins or orbitals brings, so the crystal may be unstable against one.", "The hull is built from a list of measured and predicted phases of these elements, in the same method. Most of those were relaxed by a learned potential and then loosely by DFT, which in a few left the potential's cell as it was.", "In our tests the cohesive energies of 22 transition metals missed by 0.4 eV per atom on average, and a compound carries its elements' errors in proportion.", "A label such as La1 counts that element's sites, in the structure's order.", "The formation energy is relative to double hcp La, hcp Y (ferromagnetic in r²SCAN, unlike the real metal; the moments lower that metal by about 40 meV per Y atom) and O₂ molecules.", "Our list of phases has no other structure of this formula, so none was compared.", "The gap in r²SCAN is typically 20 to 30% too narrow, by our tests."], "structure": {"cell": {"a": 11.066, "b": 11.075, "c": 11.144}, "sites": [["La", "4a", 0.2182, 0, 0.25], ["La", "4a", 0.7222, 0, 0.25], ["La", "4b", 0.25, 0.7813, 0], ["La", "4c", 0, 0.25, 0.2144], ["La", "4c", 0, 0.25, 0.7217], ["Y", "4b", 0.25, 0.2848, 0], ["Y", "8d", 0.0003, 0.0039, 0.9976], ["O", "8d", 0.0932, 0.1317, 0.3735], ["O", "8d", 0.1038, 0.3591, 0.8761], ["O", "8d", 0.126, 0.0945, 0.6355], ["O", "8d", 0.1281, 0.4026, 0.1291], ["O", "8d", 0.1346, 0.3746, 0.5964], ["O", "8d", 0.14, 0.1333, 0.0901]], "relaxed_in": "r²SCAN", "before_relaxation": {"source": "a guess, made by putting other elements into another crystal's structure, and relaxing or resizing it with learned potentials", "space_group": "I2_12_12_1", "cell": {"a": 11.062, "b": 11.062, "c": 11.095}, "sites": [["La", "4a", 0.2184, 0, 0.25], ["La", "4a", 0.7233, 0, 0.25], ["La", "4b", 0.25, 0.7809, 0], ["La", "4c", 0, 0.25, 0.2159], ["La", "4c", 0, 0.25, 0.7214], ["Y", "4b", 0.25, 0.2841, 0], ["Y", "8d", 0.0002, 0.0045, 0.9972], ["O", "8d", 0.0928, 0.1312, 0.3739], ["O", "8d", 0.1041, 0.3587, 0.8757], ["O", "8d", 0.1264, 0.0944, 0.6356], ["O", "8d", 0.1277, 0.4026, 0.1293], ["O", "8d", 0.1346, 0.375, 0.5954], ["O", "8d", 0.1397, 0.1334, 0.0896]]}}, "values": {"formation_energy_eV_per_atom": -3.726, "energy_above_hull_meV_per_atom": 28, "cohesive_energy_eV_per_atom": 7.03, "band_gap_eV": 3.62, "gap_is_direct": false, "least_direct_gap_eV": 3.83, "density_g_per_cm3": 5.61, "volume_Å3_per_atom": 17.07, "magnetic_order": "none", "dimensions_of_bonding": 3, "is_polar": false, "nearest_neighbours_Å": {"Y–O": 2.28, "La–O": 2.39}, "neighbours": {"La1, La2, La3, La4 and La5": "6 O at 2.39 to 2.47 Å", "Y1 and Y2": "6 O at 2.28 to 2.36 Å", "O1, O3 and O5": "1 Y at 2.31 to 2.32 Å and 3 La at 2.39 to 2.46 Å", "O2, O4 and O6": "2 Y at 2.28 to 2.36 Å and 2 La at 2.39 to 2.47 Å"}, "shortest_distances_of_other_pairs_Å": {"Y–Y": 3.63, "La–Y": 3.64, "La–La": 3.7}, "lowest_mixture_of_other_formulas": [{"formula": "La2O3", "space_group": "P-3m1", "share_of_atoms": 0.625, "formation_energy_eV_per_atom": -3.683, "structure_is_from": "the Materials Project"}, {"formula": "Y2O3", "space_group": "Ia-3", "share_of_atoms": 0.375, "formation_energy_eV_per_atom": -3.871, "structure_is_from": "the Materials Project"}], "energy_above_that_mixture_meV_per_atom": 28}, "notes_on_the_results": {"notes": ["Through their 6 O, La1 and La5 each share edges with 4 La and 2 Y, and corners with 2 La (La–O–La 121°) and 4 Y. Through their 6 O, La2 and La4 each share edges with 2 La and 4 Y, and corners with 4 La (La–O–La 120 to 121°) and 2 Y. Through its 6 O, La3 shares edges with 4 La and 2 Y, and corners with 4 La (La–O–La 121°) and 2 Y. Through its 6 O, Y1 shares edges with 4 La and 2 Y, and corners with 4 La and 2 Y (Y–O–Y 127°). Through its 6 O, Y2 shares edges with 5 La and 1 Y, and corners with 5 La and 1 Y (Y–O–Y 127°).", "The relaxed crystal is itself among the listed phases, one built by analogy with a form of Gd₅Y₃O₁₂.", "No moments survive from a start with parallel spins.", "The band gap is indirect, from the zone-boundary point k = (0, 0, 1) to Γ. The least direct gap lies at Γ. Here k is in the reciprocal axes of the conventional cell."]}, "run_times": {"relaxation_and_ground_state": ["The learned potential PET-MAD, first guess at the structure, which DFT may not use (40 atoms): 14 s on 4 vCPUs (Intel Xeon).", "r²SCAN single point, 2 runs (40 atoms): 20 s (16 k-points, spin-polarised) and 26 s (72 k-points) on 16 vCPUs (AMD EPYC).", "r²SCAN relaxation (40 atoms, 16 k-points, 5 steps): 19 s on 16 vCPUs (AMD EPYC).", "r²SCAN single point with band energies, 2 runs (40 atoms, 16 k-points): 15 s (bands at 8 k-points) and 35 s (bands at 37 k-points) on 16 vCPUs (AMD EPYC).", "Together these used 32 vCPU-minutes."]}}